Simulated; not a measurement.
{"formula": "Y2Pt2In", "space_group": "P4/mbm", "property": "phonon-limited electrical resistivity", "method": {"name": "Harmonic phonons and their coupling to the electrons by linear response in PBEsol, with spin–orbit coupling, and then the Boltzmann equation, whose result our own script scales to the converged plasma energy", "program": "dft", "known_error": "In our tests on 16 heavy metals it gave 0.6 to 1.3 times the measured resistivities, and typically 0.85 times."}, "notes": ["The mesh of phonons stands for a supercell 13 Å wide. The electrons' smearing of 0.4 eV, with which the phonons were calculated, can hide a weak charge-density wave. For the sums over the Fermi surface, the phonons and their coupling were interpolated onto a much denser mesh.", "The resistivity that is given without an axis is the inverse of the conductivity's mean over directions, the mean free path is a mean too, and the plasma energy a root mean square.", "In our tests on 19 superconductors, which were without spin–orbit coupling, λ in PBEsol missed the value inferred from experiment by a factor of 1.4 on average.", "It's in PBEsol since we don't run r²SCAN's linear response with spin–orbit coupling."], "caution": "Some of these results are doubtful; see the notes after them.", "values": {"resistivity_300K_microohm_cm": 47, "resistivity_by_axis_300K_microohm_cm": {"a": 53, "c": 38}, "resistivity_rise_300K_percent_per_K": 0.34, "resistivity_77K_microohm_cm": 9.7, "resistivity_of_8nm_wire_along_best_of_three_axes_300K_microohm_cm": 45, "current_weighted_mean_free_path_300K_nm": 4.0, "drude_lifetime_300K_fs": 7.2, "electronic_thermal_conductivity_by_wiedemann_franz_300K_W_per_m_K": 16, "plasma_energy_eV": 3.8, "plasma_energy_by_axis_eV": {"a": 3.5, "c": 4.3}, "root_mean_square_fermi_speed_1e6_m_per_s": 0.4, "states_of_both_spins_at_fermi_level_per_eV_per_atom": 0.74, "electron_phonon_coupling_lambda": 0.62, "transport_electron_phonon_coupling": 0.64, "phonon_energy_below_which_half_of_the_transport_coupling_lies_meV": 9.3, "phonon_energy_below_which_half_of_the_resistivity_at_77K_lies_meV": 8.7}, "structure": {"cell": {"a": 7.738, "c": 3.671}, "sites": [["Y", "4g", 0.1705, 0.6705, 0], ["Pt", "4h", 0.37, 0.87, 0.5], ["In", "2b", 0, 0, 0.5]], "relaxed_in": "r²SCAN", "starting_structure": "a calculated one from the Materials Cloud three-dimensional crystals database, as copied in the data set Massive Atomic Diversity"}, "ground_state": {"method": "r²SCAN", "program": "dft", "energy_above_hull_meV_per_atom": 30, "magnetic_order": "none"}, "notes_on_the_results": {"notes": ["The values aren't for the structure given, but for the one to which it relaxes again in PBEsol without spin–orbit coupling, where its volume is 2.8% smaller.", "The density of states is averaged over much less than 0.1 eV, and a mean over that range differs from it.", "In μΩ cm, the resistivity is 1207 times the transport coupling, λ_tr, over the square of the plasma energy in eV, times 0.98 for how fully 300 K excites the phonons, and times 0.90 for the rest: the current favours the states that scatter least, and the bands change within kT of the Fermi level. The rise with temperature and the value at 77 K are by Ziman's formula, which at 77 K lay 10 to 80% above the full Boltzmann equation in our tests.", "The wire is a square one along c, the best of three directions at right angles, whose walls scatter every electron diffusely. Wires in other directions may differ: in our two tests on cubic metals, they gave up to 7% more in NiAl, and about twice as much in ReO₃.", "The mean free path isn't scaled to the converged plasma energy, and its convergence with the mesh for the Fermi surface wasn't checked. With an eighth of the points on the mesh for the Fermi surface, the resistivity comes out 2% higher, and changes by up to 3% along single directions, and the wire's differs by 3%. The density of states on the mesh for the Fermi surface is 4% above the converged one, so λ is probably about as much too high. The figure that is given for the states at the Fermi level is the converged one, and not the mesh's. The phonons' own mesh wasn't refined. At q = (0.5, 0, 0) and q = (0.5, 0, 0.5) in the reciprocal axes of the cell that is given, where a distortion would double the primitive cell, the phonons are merely interpolated, so an instability there could be missed.", "The remaining notes are on the crystal's structure and ground state.", "Learned potentials relaxed some other structures of this formula and put them higher, and DFT didn't calculate them, so one may still be lower."]}, "run_times": {"this_property": ["PBEsol single point, 2 runs (10 atoms): 7 s (54 k-points) and 14 s (400 k-points) on 4 vCPUs (AMD EPYC).", "PBEsol relaxation (10 atoms, 180 k-points, 5 steps): 17 s on 4 vCPUs (AMD EPYC).", "PBEsol+SOC DFPT electron–phonon coupling with its ground state, Boltzmann resistivity and Eliashberg equations (10 atoms, 216 k-points, 8-point q-mesh, 4,096-point fine k- and q-mesh): 2.0 h on 60 vCPUs (Intel Xeon).", "Together these used 120 vCPU-hours."]}}